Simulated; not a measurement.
{"property": "adsorption energy", "adsorbate": "BCl3", "adsorbate_name": "boron trichloride", "adsorbate_formula": "BCl3", "surface": "bare Cu₂O(111)", "series": ["Adsorption of chlorinating gases on bare Cu₂O(111), changing the gas", "Adsorption of BCl3 on bare oxides, changing the oxide"], "definition": "The energy of the slab with one adsorbate, less those of the relaxed clean slab and the free adsorbate, so that a negative one means binding. It has no zero-point, thermal or spin–orbit term.", "method": "Plane-wave PAW DFT, with a dipole correction and Gaussian smearing of 0.01 eV, extrapolated to none. r²SCAN+rVV10 relaxed the slabs at a cutoff of 570 eV with the Γ point. rev-vdW-DF2, RPBE-D3, HSE06-D3 and ωB97M-V are self-consistent single points on those structures, at 510 eV (570 for ωB97M-V). D3 is the dftd3 library's, with zero damping for RPBE and Becke–Johnson damping for HSE06. The free adsorbate is in a box, at Γ. The DFT code's cutoffs are the middle of a smooth edge, and its single points have its search for lower electronic states. The slab's runs have no spin, and that with the adsorbate was tested for a magnetic state.", "slab": "The slab was cut from the bulk crystal, with 4 trilayers, of which the lowest 2 are held. Its back is bare and relaxed. Its cell has 32 O and 64 Cu, and one adsorbate on one side, which is 0.81 per nm².", "search": "The learned potential PET-MAD with D3 and another learned potential proposed poses from 208 starts and 48 further moves. DFT took a few steps in 10 trials, and went on to relax 3. The search was for the whole molecule, and didn't look for its reactions, whose products may lie much lower. Starts were put in contact, so a barrier may lie between the gas and a structure here.", "known_errors": "Against 25 measured energies of small molecules on bare MgO, TiO₂ and ZnO, r²SCAN+rVV10 passed our check. It missed them by 0.12 eV on average (20% of their mean), always binding too strongly, and changes between like cases by 0.08 eV (23%). The other methods' errors in the energies were 9% in rev-vdW-DF2, 17% in RPBE-D3, 24% in HSE06-D3 and 19% in ωB97M-V. None of those adsorbates had B or Cl, so this case counts as unchecked. In 76 adsorptions of molecules on silicon and, less often, its oxide and nitride, mostly weak ones, the mean differences from our values corrected to CCSD(T) were 8% (0.05 eV) for r²SCAN+rVV10, 10% for rev-vdW-DF2, 12% for ωB97M-V, 15% for RPBE-D3 and 17% for HSE06-D3. In 70 random cases, two searches that were at least as thorough as this one differed by over 0.05 eV in five (by up to 1.2 eV, or about 50%), and in a sixth only one of them found a minimum with the molecule whole. So a lower structure is missed in a few per cent or more. In 25 cases, 1.3 to 2 times the area moved the energy by 0.02 eV on average (1%), and 0.19 at most. In 27 cases on nine crystalline faces, a slab half as thick again moved it by 0.01 eV on average (1%) and 0.08 at most, but on rutile TiO₂(110) the thickness moved it by up to 0.3 eV (12%).", "notes": ["This is the stoichiometric face, whose singly bonded Cu have sunk sideways, 1.6 Å from their sites, and move easily. A face without them may be more stable, and wasn't tried.", "Relaxed again without the adsorbate, the slab ended 0.04 eV below its first form in r²SCAN+rVV10, and the energies count from that lower one.", "The energies here count from a higher, metastable form."], "adsorption_energy_eV": {"r²SCAN+rVV10": -2.62, "rev-vdW-DF2": -2.37, "RPBE-D3": -2.22, "HSE06-D3": -3.09, "ωB97M-V": -3.17}, "agreement": "The 5 functionals agree on the sign. They span 0.95 eV, or 36% of r²SCAN+rVV10's value.", "log10_of_the_desorption_rate_per_s": {"about": "Only an estimate, which takes the binding energy for the barrier. Its prefactor of 1e16 per second is assumed, and could be off by two or three powers of ten. Each 0.1 eV of error in the energy is about another, and r²SCAN+rVV10 mostly binds too strongly, so the true rate is probably higher, and may lie outside the range. A reaction may come first.", "150 °C": {"r²SCAN+rVV10": -15, "range_over_the_functionals": [-22, -10]}, "300 °C": {"r²SCAN+rVV10": -7, "range_over_the_functionals": [-12, -4]}}, "in_r²SCAN+rVV10": {"geometry": {"about": "A bond here is a distance within 0.4 Å of the sum of two covalent radii, or 0.3 Å with H.", "binding": "2 of its Cl are each bonded to 1 Cu of the surface; its B is bonded to 1 O of the surface.", "bonds_to_the_surface": {"adsorbate Cl (which had bonds to 1 B) to surface Cu (which had bonds to 1 O)": {"ang": [2.2, 2.21], "bond_index_ICOBI": [0.33, 0.32]}, "adsorbate B (which had bonds to 3 Cl) to surface O (which had bonds to 3 Cu)": {"ang": [1.41], "bond_index_ICOBI": [0.97]}}, "height_of_its_lowest_B_over_the_outermost_O_ang": 1.18, "its_most_changed_bonds_free_and_adsorbed_ang": {"B–Cl": [[1.739, 1.985], [1.739, 1.977], [1.739, 1.791]]}, "angles_free_and_adsorbed_deg": {"at its bonded B": [[120.0, 120.0, 120.0], [106.7, 109.0, 109.4]]}, "largest_move_in_the_slab_but_for_H_ang": {"Cu": 1.88}, "shortest_distance_to_its_periodic_images_ang": 8.79}, "parts_of_the_energy_eV": {"straining_the_slab": 1.23, "straining_the_adsorbate": 2.25, "joining_the_two_in_those_shapes": -6.1}, "rVV10's_term_within_the_whole_eV": -0.36, "bader_charges_e": {"net_on_the_adsorbate's_atoms": 0.2, "at_its_closest_bonds_before_and_after": {"adsorbate Cl (which had bonds to 1 B)": [-0.71, -0.6], "surface Cu (which had bonds to 1 O)": [0.31, 0.54], "adsorbate B (which had bonds to 3 Cl)": [2.12, 2.13], "surface O (which had bonds to 3 Cu)": [-1.08, -1.43]}}, "dipole_of_the_free_adsorbate_debye": 0.0, "shift_of_the_vacuum_level_on_adsorption_eV": 0.14, "vibrations": {"about": "Harmonic and unscaled. The slab is fixed but for atoms bonded to the adsorbate (unless 6.5 or more times as heavy as their partner), so some modes are partly the slab's. The zero-point change is with all of it fixed. The adsorbed list has only modes with over 12% of their kinetic energy on the adsorbate. Modes against the surface are rough, and those under 100 cm⁻¹ aren't listed.", "free_per_cm": [956, 953, 471, 455, 254, 254], "adsorbed_per_cm": [1060, 738, 588, 506, 495, 429, 326, 307, 270, 239, 225, 192, 173, 130, 120], "change_of_zero_point_energy_on_adsorption_eV": 0.03}, "other_relaxed_structures": [{"binding": "2 of its Cl are each bonded to 1 Cu of the surface; its B is bonded to 1 O of the surface.", "closest_bonds": ["adsorbate Cl (which had bonds to 1 B) to surface Cu (which had bonds to 1 O), 2.19 Å", "adsorbate Cl (which had bonds to 1 B) to surface Cu (which had bonds to 1 O), 2.22 Å"], "energy_from_the_same_zero_eV": -2.58}], "structure": {"about": "In Å, from the slab's nearest atom, with z along the outward normal.", "cell_ang": [[11.965, 0.0, 0.0], [-5.982, 10.362, 0.0], [0.0, 0.0, 30.0]], "adsorbate": ["B 0.02 0.38 1.35", "Cl -1.49 1.61 1.63", "Cl -0.04 -0.93 2.58", "Cl 1.68 1.44 1.63"], "nearest_atoms_of_the_slab": ["O 0.00 0.00 0.00", "Cu -2.35 1.70 -0.39", "Cu 2.63 1.50 -0.37", "Cu 0.16 1.67 -1.07", "Cu 1.47 -0.96 -0.69", "Cu -1.35 -1.13 -0.63", "Cu -1.39 4.36 -0.45", "Cu 1.94 4.13 -0.56", "O 0.21 3.59 -0.90", "O -2.92 4.93 0.33"]}}, "orbital_levels_from_the_vacuum_eV": {"about": "A thin slab's edges differ from a thick crystal's, and may be those of either face. An empty level within 1.2 eV of the vacuum is left out.", "r²SCAN+rVV10": {"free_adsorbate": {"highest_filled": -8.0, "lowest_empty": -2.4}, "clean_slab_on_the_mesh": {"highest_filled": -5.15, "lowest_empty": -4.28}, "with_the_adsorbate_on_the_mesh": {"highest_filled": -5.3, "lowest_empty": -4.39, "shares_of_those_on_the_adsorbate": [0.0, 0.0]}}, "HSE06": {"free_adsorbate": {"highest_filled": -8.71, "lowest_empty": -2.19}, "clean_slab_on_the_mesh": {"highest_filled": -5.77, "lowest_empty": -3.77}, "with_the_adsorbate_on_the_mesh": {"highest_filled": -5.97, "lowest_empty": -3.92, "shares_of_those_on_the_adsorbate": [0.0, 0.0]}}}, "runs_below": "They are those on the slab with its adsorbate, and any that ran out of memory. The references' had like inputs, and are left out with their warnings. The first steps were stopped after six on purpose, which the DFT code can call a failure.", "run_times": ["relaxations with a learned potential, and not DFT (100 atoms): 28 s on one shared H100.", "search for poses with the learned potential PET-MAD-S 1.6.0 and D3 (100 atoms): 876 s on 16 vCPUs (Intel Xeon).", "r²SCAN+rVV10 first steps from several poses in the DFT code, 3 runs (100 atoms): 193 to 379 s each on 8 vCPUs (AMD EPYC).", "r²SCAN+rVV10 relaxation (100 atoms): 215 s on 8 vCPUs (AMD EPYC).", "r²SCAN+rVV10 forces at displaced structures, for vibrations, in the DFT code (100 atoms): 1,205 s on 8 vCPUs (AMD EPYC).", "r²SCAN+rVV10 single point, 2 runs (100 atoms): 371 to 541 s each on 8 vCPUs (AMD EPYC).", "rev-vdW-DF2 and RPBE single points (100 atoms): 48 s on 8 vCPUs (AMD EPYC).", "HSE06 single point (100 atoms): 15 s on one H200.", "ωB97M-V single point (100 atoms): 28 s on one H200."]}